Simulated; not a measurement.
{"formula": "Mn3AlTe6", "space_group": "Pm", "property": "relaxed structure and formation energy", "method": {"name": "r²SCAN+rVV10", "program": "dft"}, "notes": ["A learned potential took the relaxation's first steps, and DFT finished it. No distortion of lower symmetry was looked for, except any that an order of spins or orbitals brings, so the crystal may be unstable against one.", "The values with spin–orbit coupling rest on a further run, with no atom moved and the spins started along c. All the others leave it out.", "The hull is built from a list of measured and predicted phases of these elements, in the same method. Most of those were relaxed by a learned potential and then loosely by DFT, which in a few left the potential's cell as it was.", "In our tests the cohesive energies of 22 transition metals missed by 0.4 eV per atom on average, and a compound carries its elements' errors in proportion.", "The states at the Fermi level are averaged over about 0.1 eV.", "A label such as Mn1 counts that element's sites, in the structure's order.", "The formation energy is relative to antiferromagnetic δ-Mn (lower in r²SCAN+rVV10 than its usual form), fcc Al and trigonal Te.", "Our list of phases has no other structure of this formula, so none was compared.", "r²SCAN+rVV10 can give a metal moments that are too large, or that the real one lacks, and can choose the wrong order."], "values": {"formation_energy_eV_per_atom": -0.456, "energy_above_hull_meV_per_atom": 34, "cohesive_energy_eV_per_atom": 3.37, "band_gap_eV": 0.0, "states_at_fermi_level_per_eV_per_atom": 0.31, "unenhanced_sommerfeld_coefficient_mJ_per_K2_per_mol_of_atoms": 0.73, "density_g_per_cm3": 5.63, "volume_Å3_per_atom": 28.23, "magnetic_order": "ferromagnetic", "kind_of_order_is_decided_in_this_method": true, "net_moment_μB_per_formula_unit": 12.0, "formation_energy_with_spin_orbit_eV_per_atom": -0.452, "band_gap_with_spin_orbit_eV": 0.0, "states_at_fermi_level_with_spin_orbit_per_eV_per_atom": 0.35, "dimensions_of_bonding": 3, "is_polar": true, "nearest_neighbours_Å": {"Al–Te": 2.59, "Mn–Te": 2.72}, "neighbours": {"Mn1": "6 Te (1 at 2.72, 3 at 2.79 and 2 at 2.87 Å) [MnTe₆ octahedron, angles 87 to 96°]", "Mn2": "6 Te at 2.77 to 2.90 Å [MnTe₆ octahedron, angles 88 to 96°]", "Mn3": "6 Te at 2.74 to 2.82 Å [MnTe₆ octahedron, angles 86 to 95°]", "Al": "4 Te (1 at 2.59, 1 at 2.61 and 2 at 2.62 Å) [AlTe₄ tetrahedron, angles 102 to 115°]", "Te1": "4 Mn (2 at 2.78, 1 at 2.79 and 1 at 2.90 Å)", "Te2": "3 Mn (1 at 2.72 and 2 at 2.74 Å)", "Te3": "2 Al at 2.62 Å and 1 Mn at 2.86 Å", "Te4": "1 Al at 2.61 Å and 3 Mn at 2.79 Å", "Te5": "1 Al at 2.59 Å and 2 Mn at 2.77 Å", "Te6": "5 Mn (1 at 2.82, 2 at 2.87 and 2 at 2.89 Å)"}, "shortest_distances_of_other_pairs_Å": {"Mn–Mn": 3.36, "Mn–Al": 3.42}, "lowest_mixture_of_other_formulas": [{"formula": "MnTe2", "space_group": "P-3m1", "share_of_atoms": 0.45, "formation_energy_eV_per_atom": -0.41, "structure_is_by_analogy": true}, {"formula": "MnAl2Te4", "space_group": "I-4", "share_of_atoms": 0.35, "formation_energy_eV_per_atom": -0.549, "structure_is_by_analogy": true}, {"formula": "MnTe", "space_group": "P4/nmm", "share_of_atoms": 0.2, "formation_energy_eV_per_atom": -0.568, "structure_is_from": "our own calculations"}], "energy_above_that_mixture_meV_per_atom": 34}, "structure": {"cell": {"a": 6.976, "b": 4.054, "c": 10.245, "beta": 102.99}, "sites": [["Mn", "1a", 0, 0, 0], ["Mn", "1a", 0.1139, 0, 0.3365], ["Mn", "1b", 0.5028, 0.5, 1.0087], ["Al", "1b", 0.036, 0.5, 0.5886], ["Te", "1a", 0.3818, 0, 0.1575], ["Te", "1a", 0.6173, 0, 0.8627], ["Te", "1a", 0.8152, 0, 0.4872], ["Te", "1b", 0.1207, 0.5, 0.8497], ["Te", "1b", 0.3375, 0.5, 0.4799], ["Te", "1b", 0.8895, 0.5, 0.1672]], "relaxed_in": "r²SCAN+rVV10", "before_relaxation": {"source": "a calculated one from the Open Quantum Materials Database", "space_group": "Pm", "cell": {"a": 6.969, "b": 4.032, "c": 9.906, "beta": 100.72}, "sites": [["Mn", "1a", 0, 0, 0], ["Mn", "1a", 0.0945, 0, 0.3029], ["Mn", "1b", 0.4986, 0.5, 0.9841], ["Al", "1b", 0.0179, 0.5, 0.5714], ["Te", "1a", 0.378, 0, 0.1388], ["Te", "1a", 0.6353, 0, 0.8452], ["Te", "1a", 0.7973, 0, 0.4662], ["Te", "1b", 0.1161, 0.5, 0.8437], ["Te", "1b", 0.3151, 0.5, 0.4463], ["Te", "1b", 0.8719, 0.5, 0.151]]}}, "notes_on_the_results": {"notes": ["Through its 6 Te, Mn1 shares a face with 1 Mn, edges with 6 Mn, and corners with 2 Mn (Mn–Te–Mn 132°) and 2 Al. Through its 6 Te, Mn2 shares a face with 1 Mn, edges with 2 Mn and 2 Al, and corners with 6 Mn (Mn–Te–Mn 132°). Through its 6 Te, Mn3 shares edges with 6 Mn, and corners with 4 Mn (Mn–Te–Mn 132°) and 1 Al. Through its 4 Te, Al shares edges with 2 Mn, and corners with 3 Mn and 2 Al (Al–Te–Al 102°).", "The MnTe₂ in the mixture lies 5 meV per atom below a measured form, which is in space group Pa-3 (COD 1011352).", "The MnTe in the mixture lies 12 meV per atom below its usual form, which is in space group P6_3/mmc (COD 1537607)."], "on_the_method": {"known_error": "On compounds with a large volume per atom in our tests, it missed measured formation enthalpies by 0.06 eV per atom and volumes by 1.7% on average. Its competing phases and elements may have used any of our builds. Put on one zero, their energies agreed within 0.13 meV per atom in nine of ten, but about one magnetic run in fifty ended in another state."}}, "run_times": {"relaxation_and_ground_state": ["The learned potential PET-OMat, first guess at the structure, which DFT may not use (10 atoms): 10 s on 4 vCPUs (Intel Xeon).", "r²SCAN+rVV10 single point (10 atoms, 36 k-points, spin-polarised): 22 s on 4 vCPUs (AMD EPYC).", "r²SCAN+rVV10 single point, 31 runs (spin-polarised): from 12 s (10 atoms, 120 k-points, light settings) to 52 s (20 atoms, 168 k-points) on 16 vCPUs (AMD EPYC), summing to 11 min.", "r²SCAN+rVV10 relaxation, 2 runs (spin-polarised): 60 s (10 atoms, 144 k-points, 8 steps) and 1.9 min (20 atoms, 168 k-points, 5 steps) on 16 vCPUs (AMD EPYC).", "r²SCAN+rVV10 single point with band energies, 2 runs (10 atoms, 336 k-points, spin-polarised): 40 s (bands at 5 k-points) and 57 s (bands at 252 k-points) on 16 vCPUs (AMD EPYC).", "r²SCAN+rVV10 single point with density of states (10 atoms, 72 k-points, 576-point k-mesh for the density of states, spin-polarised): 32 s on 16 vCPUs (AMD EPYC).", "r²SCAN+rVV10+SOC single point with density of states (10 atoms, 72 k-points, 576-point k-mesh for the density of states): 1.9 min on 16 vCPUs (AMD EPYC).", "Together these used 4.8 vCPU-hours."]}}